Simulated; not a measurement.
{"formula": "AgAuZnGa", "space_group": "F-43m", "property": "optical response and colour of a metal", "method": {"name": "r²SCAN", "program": "dft", "known_error": "In our tests on 21 metals, its reflectance near 633 nm missed the measured one by 4 percentage points in the median, but by 19 to 28 in copper, TiN and AuAl₂, and in an earlier test by 38 in VN."}, "notes": ["The spectrum is that of independent particles, without local fields or spin–orbit coupling. The free electrons' damping isn't calculated, but taken as 0.1 eV. The transitions between bands are smeared by 0.1 eV, and their lifetimes, which would smooth peaks and dips, are left out.", "A reflectance is a flat surface's at normal incidence, and the colour is that of its mirror reflection in daylight. They and ε are means over polarisations. The film is free-standing and has that mean ε, and the sunlight is AM1.5G. The sphere is far smaller than the wavelength, and a value for a range is a mean over photon energy.", "r²SCAN puts the filled d bands of Ag and Au too high, so any transitions from them begin too low, in a true metal by some tenths of an eV.", "The lowest plasmon is taken as the first energy at which ε₁ rises through zero with an ε₂ under 2, or under 5 if that zero is sharp. The strongest peak of energy loss can lie far higher. Over 8 eV ε₁ often grazes zero, so the plasmon can be many eV wide, and another zero could have counted. Its energy hasn't been tested against measurement."], "values": {"unscreened_plasma_energy_of_free_electrons_eV": 7.66, "lowest_plasmon_eV": 11.62, "interband_onset_eV": null, "reflectance_percent": {"450 nm": 71, "550 nm": 72, "633 nm": 72, "650 nm": 72}, "permittivity_at_633_nm": {"ε1": -17, "ε2": 26}, "interband_ε2": {"0.5 eV": 41, "0.75 eV": 40, "1 eV": 27, "1.25 eV": 40, "1.5 eV": 35, "2 eV": 24, "3 eV": 12, "5 eV": 2.9}, "plasmonic_quality_−ε1/ε2_at_633_nm": 0.67, "colour_CIELAB": {"L*": 88, "a*": 0, "b*": 1, "C*": 1}, "sunlight_absorbed_by_an_opaque_piece_percent": 25, "daylight_through_a_10_nm_film_percent": 16, "absorption_of_a_small_sphere_in_water_um2_per_um3": {"400 to 700 nm": 11, "700 to 1350 nm": 3.1}, "mean_interband_ε2_from_800_to_2500_nm": 37}, "structure": {"cell": {"a": 6.365}, "sites": [["Ag", "4a", 0, 0, 0], ["Au", "4b", 0.5, 0.5, 0.5], ["Zn", "4c", 0.25, 0.25, 0.25], ["Ga", "4d", 0.75, 0.75, 0.75]], "relaxed_in": "r²SCAN", "starting_structure": "a calculated one from the Alexandria database"}, "ground_state": {"method": "r²SCAN", "program": "dft", "energy_above_hull_meV_per_atom": 96, "magnetic_order": "none"}, "notes_on_the_results": {"notes": ["With the transitions between bands, the lowest plasmon lies at 11.62 eV, where the mean ε₁ rises through zero and ε₂, with the free electrons' part, is 1.6.", "Up to 8 eV, the mean ε₂ of the transitions between bands has local peaks of 55 at 0.6 eV, 40 at 1.3 eV and 4.1 at 6.9 eV. It is already over 1 at 0.3 eV, the lowest energy that is looked at, so no onset is given. A clear window, in which it stays under 1 just above the plasmon, is looked for only where the plasmon lies under 5 eV.", "Between 0.5 and 5 eV, a small sphere of it in water absorbs with its most prominent peak at 4.78 eV, where its cross-section for each volume is 181 μm² per μm³ and ε is −3.3 + 2.8i. The sphere's plasmon needs ε₁ near −3.5 and a small ε₂."]}, "run_times": {"this_property": ["r²SCAN single point with independent-particle optics (4 atoms, 1,024 k-points, 53 bands, k·p interpolation between the k-points): 20 s on 4 vCPUs (AMD EPYC)."]}}